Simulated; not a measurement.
{"formula": "Al5Sb3Te3", "space_group": "Pmm2", "property": "Seebeck coefficient against doping and temperature", "of": {"carriers": "holes"}, "method": {"name": "Boltzmann equation at a constant relaxation time, on r²SCAN's bands with spin–orbit coupling and without rVV10", "program": "The DFT code and BoltzTraP2 26.3.1", "known_error": "In our only tests with gaps over 1 eV in r²SCAN, on three oxides and TiCoSb, whose gaps reach 2.2 eV, it fell short of all 14 measured coefficients, typically by a third. Our checks add no k-points between the lines that a note describes, so a value can occasionally be off by several times what they show, above all where many bands cross near an edge, as in a supercell."}, "notes": ["Each mass is that of one parabolic band with as many holes and the same conductivity or Seebeck coefficient.", "While one sign of carrier conducts, the coefficient depends on how the relaxation time changes with energy, and not on its length. The second set of values has scattering in proportion to the density of states, which in doped crystals missed measurements by more, nearly always falling short, and sometimes had the wrong sign.", "The highest power factor is sought among the dopings of 10¹⁷ to 10²¹ per cm³ that give the coefficient the carriers' own sign, and leave the Fermi level within 0.5 eV of the gap.", "Doping only moves the Fermi level in the static crystal's bands, which is crude at 10²¹ per cm³. Phonon drag and polarons are left out, and whether the crystal can be so doped or so heated isn't calculated.", "The remaining notes are on the crystal's structure and ground state.", "Without spin–orbit coupling, a narrow gap in r²SCAN+rVV10 of a compound of Sb, Te, Hg or Tl can be too wide as well as too narrow."], "caution": "Some of these results are doubtful; see the notes after them.", "structure": {"cell": {"a": 4.283, "b": 12.847, "c": 6.114}, "sites": [["Al", "1a", 0, 0, 0], ["Al", "2g", 0, 0.342, 0.0114], ["Al", "2h", 0.5, 0.1699, 0.5034], ["Sb", "1c", 0.5, 0, 0.2555], ["Sb", "2g", 0, 0.1724, 0.7588], ["Te", "1b", 0, 0.5, 0.757], ["Te", "2h", 0.5, 0.3457, 0.2786]], "relaxed_in": "r²SCAN+rVV10", "starting_structure": "a calculated one from the Alexandria database"}, "values": {"net_doping_per_cm3": [1e+18, 1e+19, 1e+20, 1e+21], "seebeck_coefficient_microvolt_per_K": {"300 K": [508, 311, 124, 19], "600 K": [580, 382, 188, 39], "900 K": [590, 424, 229, 62]}, "seebeck_coefficient_with_scattering_by_density_of_states_microvolt_per_K": {"300 K": [474, 280, 104, 33], "600 K": [550, 352, 160, 40], "900 K": [569, 394, 200, 50]}, "seebeck_coefficient_by_axis_microvolt_per_K": {"a": {"300 K": [511, 314, 126, 21], "600 K": [584, 386, 193, 40], "900 K": [609, 429, 233, 60]}, "b": {"300 K": [406, 208, 34, 54], "600 K": [505, 309, 143, 197], "900 K": [-262, 450, 317, 286]}, "c": {"300 K": [498, 301, 113, -28], "600 K": [557, 358, 161, -4], "900 K": [518, 390, 192, 57]}}, "conductivity_over_relaxation_time_1e18_per_ohm_m_s": {"300 K": [0.037, 0.37, 3.5, 21], "600 K": [0.033, 0.32, 3.1, 20], "900 K": [0.03, 0.29, 2.8, 20]}, "conductivity_over_relaxation_time_by_axis_1e18_per_ohm_m_s": {"a": {"300 K": [0.093, 0.92, 8.8, 60], "600 K": [0.084, 0.83, 8.0, 58], "900 K": [0.077, 0.76, 7.3, 55]}, "b": {"300 K": [0.0011, 0.0097, 0.037, 0.2], "600 K": [0.00045, 0.0043, 0.029, 0.3], "900 K": [0.00075, 0.0035, 0.031, 0.61]}, "c": {"300 K": [0.018, 0.18, 1.6, 3.1], "600 K": [0.014, 0.14, 1.2, 3.3], "900 K": [0.011, 0.11, 0.97, 3.7]}}, "undoped_seebeck_coefficient_microvolt_per_K": {"600 K": -378, "900 K": -306}, "undoped_seebeck_coefficient_with_scattering_by_density_of_states_microvolt_per_K": {"600 K": -400, "900 K": -158}, "undoped_seebeck_coefficient_by_axis_microvolt_per_K": {"a": {"600 K": -34, "900 K": -50}, "b": {"600 K": -1186, "900 K": -874}, "c": {"600 K": -718, "900 K": -584}}, "undoped_conductivity_over_relaxation_time_1e18_per_ohm_m_s": {"600 K": 0.00011, "900 K": 0.0084}, "undoped_conductivity_over_relaxation_time_by_axis_1e18_per_ohm_m_s": {"a": {"600 K": 0.0002, "900 K": 0.015}, "b": {"600 K": 5.2e-05, "900 K": 0.004}, "c": {"600 K": 7.7e-05, "900 K": 0.0059}}, "undoped_carriers_of_each_sign_per_cm3": {"600 K": 1200000000000000.0, "900 K": 1e+17}, "fermi_level_below_the_valence_band_top_eV": {"300 K": [-0.09, -0.03, 0.05, 0.31], "600 K": [-0.23, -0.11, 0.02, 0.31], "900 K": [-0.4, -0.22, -0.02, 0.31]}, "conductivity_mass_in_electron_masses": {"300 K": [0.76, 0.76, 0.82, 1.3], "600 K": [0.86, 0.87, 0.91, 1.4], "900 K": [0.97, 0.98, 1.0, 1.4]}, "seebeck_mass_in_electron_masses": {"300 K": [1.1, 1.1, 1.0, 0.62], "600 K": [0.98, 0.97, 0.93, 0.65], "900 K": [0.91, 0.9, 0.88, 0.7]}, "highest_power_factor_over_relaxation_time_1e10_W_per_m_K2_s": {"300 K": 5.7, "600 K": 11, "900 K": 16}, "doping_at_that_power_factor_per_cm3": {"300 K": 6e+19, "600 K": 1e+20, "900 K": 2e+20}, "seebeck_coefficient_at_that_power_factor_microvolt_per_K": {"300 K": 165, "600 K": 167, "900 K": 173}, "gap_of_these_bands_eV": 1.15}, "ground_state": {"method": "r²SCAN+rVV10", "program": "dft", "energy_above_hull_meV_per_atom": 7, "magnetic_order": "none"}, "notes_on_the_results": {"notes": ["The undoped crystal's own electrons and holes change the coefficient by 10 μV/K or more up to 10¹⁸ per cm³ at 900 K, and the second set's often at heavier doping and lower temperature too. Those values hang on the gap, and on giving electrons and holes the same relaxation time. r²SCAN usually makes a gap too narrow. HSE06 gives these bands a gap of 1.43 eV.", "The bands have a gap of 1.15 eV, against a gap of 1.19 eV without spin–orbit coupling.", "The sums count the calculated bands' states within 1.2 eV of the band edges, with BoltzTraP2's limit on the Fermi function's argument (fd._FD_XMAX) set to 60. For the second set, our script finds the mean squared velocity at each energy in bins of 0.005 meV, on up to eight randomly shifted k-meshes.", "BoltzTraP2 interpolated the bands from 1,436 k-points that symmetry leaves distinct, and misses further points near the edges by about 1 meV. The crystal's lattice planes lie up to 12.8 Å apart, so each k-point near a band edge was put on a line of 16 across the zone, at right angles to those planes. As a check, the sums were repeated with lines of half as many, and with a Fourier series that is smoother from one line to the next, each time with other random shifts. That changes the given tables of Seebeck coefficients and conductivities by 2% or less, with a coefficient's size taken as at least 86 μV/K and at most 500.", "The undoped values hang on the gap, and the coefficient above all on the assumption that electrons and holes have the same relaxation time. At 600 K they hold only for a perfect crystal, since a real one's defects can outnumber so few carriers. At 300 K so few carriers cross the gap that they aren't given.", "The values without an axis are for grains of all orientations side by side. It can conduct under 5% as well along b as it does at best, so the coefficient there is of little use, and a few carriers of the other sign can set it."]}, "run_times": {"this_property": ["r²SCAN single point, 2 runs (11 atoms): 6 s (30 k-points) and 12 s (120 k-points) on 4 vCPUs (AMD EPYC).", "r²SCAN single point with band energies, 3 runs (11 atoms, 30 k-points): from 13 s (bands at 32 k-points) to 35 s (bands at 72 k-points) on 4 vCPUs (Intel Xeon), summing to 62 s.", "r²SCAN+SOC single point with band energies, 4 runs (11 atoms, 30 k-points): from 23 s (bands at 33 k-points) to 97 s (bands at 236 k-points) on 16 vCPUs (AMD EPYC), summing to 3.5 min.", "r²SCAN+SOC single point with band energies, 5 runs (11 atoms, 30 k-points): from 2.4 min to 15 min (both of those: bands at 206 k-points) on 16 vCPUs (Intel Xeon), summing to 28 min.", "BoltzTraP2, band interpolation and Boltzmann transport, 3 runs (11 atoms, 26 bands): from 53 s to 63 s (both of those: 1,436 irreducible k-points) on 4 vCPUs (AMD EPYC), summing to 2.9 min.", "Together these used 8.8 vCPU-hours."]}}